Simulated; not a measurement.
{"kind": "a ferroelectric domain wall in a random alloy", "material": "Al₀.₆₆₇Gd₀.₃₃₃N", "phase": "wurtzite (P6₃mc), whose non-polar parent has flat hexagonal layers. That phase is assumed, and needn't be the stable one, nor switch in practice", "condition": "on its own relaxed lattice", "wall": "180° wall on (11-20), the armchair inversion boundary", "method": "Plane-wave PAW DFT at 0 K, with no applied field and no zero-point energy, in the DFT code, whose builds are named with the runs below. The main method is r²SCAN+rVV10, on whose forces the structures were relaxed. The periodic cell has 240 sites and two walls, and is 25 Å long. It holds one random arrangement (number 1), with the guests spread evenly over the planes, and its lattice is the single domain's, relaxed in the host's shape. The wall's energy is the mean of four walls, from two cells in which the domains have changed places, so that the alloy's local preference for either domain cancels. One wall was then put at four places, 1.7 Å apart, which climbing elastic bands join, with the wall held flat, so that all the rows of atoms in one plane reverse together. A wall that moves row by row meets lower barriers. The learned potential PET-MAD proposed starts and steps. It relaxed 6 shaken copies of each single domain, 11 of each place of the wall and several starting paths for each band, and DFT tried the lowest. A copy of a single domain in which a row had reversed wasn't counted, though in a rich alloy one can be lower. The values in r²SCAN, PBEsol, LDA and HSE06 are single points on the main method's structures, stretched as each one's lattice of the pure host is, which tend to agree better than separate relaxations would. In a rich alloy the pure host's stretch leaves the other methods under stress. The DFT code's energies are on a shifted 2×2×1 k-mesh, at a cutoff of 540 eV (510 in HSE06). Its search for lower electronic states was on for each of those points, which were closed shells, without spin. Gd's 4f shell is held in the core, as in a 3+ ion.", "numerical_checks": "One arrangement in a small cell is only a sample. Along one series of AlScN the wall's energy strayed from a smooth trend by up to about 20%. Barriers hold only for the cell that is named, since in AlN eight lone defects' effects on one changed by 100% of their mean size, on average, in a cell of twice the area.", "series": ["The 180° wall on (11-20), the armchair inversion boundary, in AlN alloyed with Gd, in arrangement 1, changing the share of its Al that is replaced", "The 180° wall on (11-20), the armchair inversion boundary, in AlN with about 33% of its Al replaced, in arrangement 1, changing the guests"], "lab_check": "No measured barrier or binding energy was found, nor any directly measured wall energy, so those are unchecked. The main method met five of six marks on walls' structure and gap, which were set beforehand. At GaN's (10-10) wall one domain's Ga layers lie 7.5 pm along c from the other's N layers, against a measured 8 ± 1 (7% less), and the wall expands by 4.7 pm, against 0 ± 4, which is the miss (1.7% of the planes' spacing; Labat et al., doi:10.1021/acsnano.5b03857). That plane is lower than (11-20), as is seen. The gap there is unchanged within 0.4%, where luminescence suggests a fall of 0.55% (arXiv:1607.04036). That met its mark only barely, so small changes of a gap shouldn't be trusted. In GaN with 31% Sc, the steps between facing columns are 2% larger for the metals, and 15% smaller for N, than those imaged in a film that its authors modelled at that share (arXiv:2312.08645).", "wall_energy_mJ_per_m2": {"r²SCAN+rVV10": 219, "r²SCAN": 213, "PBEsol": 196, "LDA": 205, "HSE06": 212}, "mean_barrier_of_the_three_steps_in_both_directions_mJ_per_m2": {"r²SCAN+rVV10": 185, "r²SCAN": 184, "PBEsol": 163, "LDA": 174, "HSE06": 184}, "agreement": "The methods agree on the sign of the wall's energy, and span 11% of the largest value. The methods agree on the sign of the mean barrier to one step of the wall, and span 12% of the largest value.", "frame": "The wall lies in the xy plane, with the domain A above it and B below, and a step moves it upwards, so that B grows. From the non-polar parent, A's cations are shifted against its anions towards +x, and B's towards −x, and at a 90° wall both towards +z as well. A row is a line of atoms along x.", "steps": [{"band": 1, "cations_in_the_rows_that_reverse": {"Al": 6, "Gd": 2}, "barrier_upwards_and_downwards_eV": {"r²SCAN+rVV10": [1.015, 1.643], "r²SCAN": [1.025, 1.637], "PBEsol": [0.965, 1.439], "LDA": [0.991, 1.503], "HSE06": [1.026, 1.617]}}, {"band": 2, "cations_in_the_rows_that_reverse": {"Gd": 3, "Al": 5}, "barrier_upwards_and_downwards_eV": {"r²SCAN+rVV10": [1.676, 1.347], "r²SCAN": [1.64, 1.303], "PBEsol": [1.504, 1.11], "LDA": [1.593, 1.205], "HSE06": [1.624, 1.289]}}, {"band": 3, "cations_in_the_rows_that_reverse": {"Al": 5, "Gd": 3}, "barrier_upwards_and_downwards_eV": {"r²SCAN+rVV10": [0.881, 1.822], "r²SCAN": [0.904, 1.839], "PBEsol": [0.799, 1.623], "LDA": [0.815, 1.675], "HSE06": [0.908, 1.867]}}], "in_r²SCAN+rVV10": {"lattice_Å": {"a": 3.362, "c": 5.193}, "shift_between_the_domains_as_a_share_of_the_pure_host's": 0.949, "wall's_area_in_the_cell_Å2": 120.9, "pure_host's_wall_energy_mJ_per_m2": 299, "bonds_and_charges": {"about": "An ion's neighbours are the counter-ions within 1.27 times the mean of its three shortest bonds.", "in_a_single_domain": {"Al": {"ions_by_number_of_neighbours": {"4": 79, "5": 1}, "shortest_mean_longest_bond_Å": [1.824, 1.937, 2.393], "least_and_most_Bader_charge": [2.45, 2.49]}, "N": {"least_and_most_Bader_charge": [-2.49, -1.76]}, "Gd": {"ions_by_number_of_neighbours": {"4": 31, "5": 9}, "shortest_mean_longest_bond_Å": [2.126, 2.28, 2.83], "least_and_most_Bader_charge": [1.8, 1.9]}}, "within_2.9_Å_of_the_walls": {"Al": {"ions_by_number_of_neighbours": {"4": 42, "5": 1}, "shortest_mean_longest_bond_Å": [1.818, 1.929, 2.342], "least_and_most_Bader_charge": [2.46, 2.5]}, "N": {"least_and_most_Bader_charge": [-2.5, -1.94]}, "Gd": {"ions_by_number_of_neighbours": {"4": 12, "5": 9}, "shortest_mean_longest_bond_Å": [2.155, 2.308, 2.833], "least_and_most_Bader_charge": [1.82, 1.93]}}}}, "gap_on_the_k-mesh,_which_misses_Γ,_in_a_single_domain_and_with_the_walls_eV": {"r²SCAN+rVV10": [3.01, 2.94], "HSE06": [3.79, 3.71]}, "structure_in_r²SCAN+rVV10": {"about": "The atoms within 2.9 Å of the plane where the domains were joined, in Å.", "cell": [[10.385, 0.0, 0.0], [0.0, 11.645, 0.0], [-0.134, 2.655, 25.135]], "atoms": ["Al -0.188 4.851 -2.465", "Al 2.202 6.657 -2.462", "N 0.328 6.703 -2.572", "N 2.599 4.724 -2.474", "Gd -0.236 10.677 -2.724", "Al 2.239 1.031 -2.488", "N 0.390 1.235 -2.528", "N 2.585 10.759 -2.477", "Gd 4.881 5.044 -2.354", "Al 7.690 6.717 -2.327", "N 5.866 7.122 -1.956", "N 8.277 4.981 -2.313", "Gd 4.935 10.671 -2.502", "Al 7.556 0.932 -2.750", "N 5.688 1.013 -2.853", "N 7.834 10.686 -2.698", "Al -0.279 2.140 -1.007", "Al 2.159 3.801 -0.841", "N 0.272 3.925 -0.851", "N 2.778 1.989 -0.890", "Al -0.095 7.521 -0.870", "Al 2.201 9.603 -0.970", "N 0.293 9.337 -1.023", "N 2.777 7.669 -0.911", "Gd 5.063 2.038 -0.993", "Al 7.717 3.967 -0.846", "N 5.822 4.044 -0.653", "N 8.130 2.155 -1.357", "Al 4.713 7.862 -0.640", "Gd 7.495 9.298 -0.942", "N 5.256 9.605 -0.502", "N 8.466 7.350 -0.805", "Gd 0.096 10.695 0.744", "Al 2.918 0.907 0.715", "N -0.180 1.358 0.775", "N 2.327 10.787 0.516", "Al 0.351 4.742 0.914", "Al 2.782 6.676 0.823", "N 0.001 6.596 0.900", "N 2.368 4.751 0.867", "Al 5.687 10.642 0.946", "Gd 7.966 1.241 0.753", "N 4.922 0.676 0.817", "N 7.652 10.710 0.798", "Gd 5.802 5.175 1.242", "Al 8.507 6.471 0.800", "N 4.630 7.087 1.035", "N 8.110 4.601 0.927", "Al 0.437 7.548 2.493", "Gd 3.083 9.674 2.290", "N -0.184 9.316 2.481", "N 2.246 7.614 2.332", "Al 0.447 2.033 2.475", "Al 2.870 3.777 2.503", "N -0.096 3.857 2.581", "N 2.471 1.859 2.407", "Al 5.616 7.742 2.463", "Gd 7.948 9.496 2.579", "N 5.462 9.695 2.678", "N 7.417 7.297 2.086", "Gd 5.373 1.917 2.660", "Al 8.385 3.735 2.632", "N 4.705 4.011 2.807", "N 7.617 2.036 2.796"]}, "run_times": ["r²SCAN+rVV10 relaxation of the unit cell, with starts or steps proposed by the learned potential PET-MAD, and its Berry phases (4 atoms): 26 s on 8 vCPUs (AMD EPYC).", "r²SCAN+rVV10 relaxations and elastic bands of a clean wall in the DFT code, with starts or steps proposed by the learned potential PET-MAD (60 atoms): 322 s on 8 vCPUs (AMD EPYC).", "r²SCAN+rVV10 single points, with a search for lower electronic states (60 atoms): 61 s on 8 vCPUs (AMD EPYC).", "r²SCAN+rVV10 relaxations of the alloy's two single domains, in the DFT code, with starts or steps proposed by the learned potential PET-MAD (240 atoms): 1,796 s on 16 vCPUs (Intel Xeon).", "r²SCAN+rVV10 relaxations of the alloy with the wall at one place, in the DFT code, with starts or steps proposed by the learned potential PET-MAD, 5 runs (240 atoms): 397 to 883 s each on 16 vCPUs (AMD EPYC 9755, Intel Xeon, Intel Xeon 6975P-C).", "r²SCAN+rVV10 elastic bands of one step of the wall, in the DFT code, with starts or steps proposed by the learned potential PET-MAD, 3 runs (240 atoms): 2,977 to 6,846 s each on 16 vCPUs (AMD EPYC, Intel Xeon, Intel Xeon 6975P-C).", "r²SCAN+rVV10 single points, with a search for lower electronic states (240 atoms): 1,526 s on 16 vCPUs (AMD EPYC).", "r²SCAN relaxation of the unit cell, with starts or steps proposed by the learned potential PET-MAD, and its Berry phases (4 atoms): 22 s on 8 vCPUs (AMD EPYC).", "r²SCAN single points, with a search for lower electronic states (240 atoms): 3,101 s on 16 vCPUs (AMD EPYC 9755).", "PBEsol relaxation of the unit cell, with starts or steps proposed by the learned potential PET-MAD, and its Berry phases (4 atoms): 20 s on 8 vCPUs (AMD EPYC).", "PBEsol single points, with a search for lower electronic states (240 atoms): 1,011 s on 16 vCPUs (AMD EPYC).", "LDA relaxation of the unit cell, with starts or steps proposed by the learned potential PET-MAD, and its Berry phases (4 atoms): 17 s on 8 vCPUs (AMD EPYC).", "LDA single points, with a search for lower electronic states (240 atoms): 2,718 s on 16 vCPUs (Intel Xeon).", "HSE06 relaxation of the unit cell, with starts or steps proposed by the learned potential PET-MAD (4 atoms): 19 s on 8 vCPUs (AMD EPYC).", "HSE06 single points, with a search for lower electronic states (240 atoms): 12,118 s on 16 vCPUs (AMD EPYC)."]}